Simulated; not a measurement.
{"formula": "PrIr2Ge2", "space_group": "P4/nmm", "property": "Raman spectrum", "method": {"name": "harmonic modes at Γ, from force constants by perturbation theory in r²SCAN", "program": "Our DFT code, with our own scripts for the modes and their symmetries", "known_error": "In our tests on 8 metals, half of 23 measured Raman lines were met within 2.1%, but three were 13 to 15% off."}, "notes": ["Only a few kinds of bond are examined in naming a mode's motion, so it may also stretch others.", "The lines' areas aren't calculated.", "The k-points can move a metal's low modes far: in our tests a denser mesh raised one by half in one metal, and made a large imaginary one real in another.", "Our tests of these vibrations against measurement had no crystal with a partly filled 4f shell in the core.", "The values leave out spin–orbit coupling.", "The remaining notes are on the crystal's structure and ground state.", "Pr is calculated as trivalent, with its 4f electrons held in the core, so their moment and levels are left out. Its PAW file is pslibrary's, regenerated with an added f projector that was set by agreement with VASP.", "The ground state's values with spin–orbit coupling are our DFT code's without it, plus the changes that VASP finds in r²SCAN, since our DFT code can't add it with our PAW files that hold 4f electrons in the core."], "caution": "Some of these results are doubtful; see the notes after them.", "structure": {"origin_choice": 2, "cell": {"a": 4.277, "c": 10.078}, "sites": [["Pr", "2c", 0.25, 0.25, 0.2552], ["Ir", "2a", 0.75, 0.25, 0], ["Ir", "2c", 0.25, 0.25, 0.6258], ["Ge", "2b", 0.75, 0.25, 0.5], ["Ge", "2c", 0.25, 0.25, 0.8693]], "relaxed_in": "r²SCAN", "starting_structure": "a calculated one from the Materials Project"}, "values": {"lines_allowed_by_symmetry": 10, "strongest_line_cm-1": null, "strongest_line_percent_of_area": null, "strongest_line_efficiency_1e-9_per_cm_per_sr": null, "total_efficiency_1e-9_per_cm_per_sr": null, "lines": [{"frequency_cm-1": 81, "symmetry": "Eg", "kinetic_energy_and_motion": "Ir 76%, Ge 19%"}, {"frequency_cm-1": 89, "symmetry": "Eg", "kinetic_energy_and_motion": "Pr 80%"}, {"frequency_cm-1": 114, "symmetry": "A1g", "kinetic_energy_and_motion": "Pr 99%"}, {"frequency_cm-1": 115, "symmetry": "Eg", "kinetic_energy_and_motion": "Ir 69%, Ge 19%"}, {"frequency_cm-1": 119, "symmetry": "B1g", "kinetic_energy_and_motion": "Ir 100%"}, {"frequency_cm-1": 140, "symmetry": "A1g", "kinetic_energy_and_motion": "Ir 92%"}, {"frequency_cm-1": 179, "symmetry": "B1g", "kinetic_energy_and_motion": "Ge 100%"}, {"frequency_cm-1": 221, "symmetry": "Eg", "kinetic_energy_and_motion": "Ge 71%, Ir 27%; stretches Ir–Ge"}, {"frequency_cm-1": 242, "symmetry": "Eg", "kinetic_energy_and_motion": "Ge 80%, Ir 19%; stretches Ir–Ge"}, {"frequency_cm-1": 272, "symmetry": "A1g", "kinetic_energy_and_motion": "Ge 92%; stretches Ir–Ge"}], "optical_modes_by_where_symmetry_allows_them": {"Raman": "3A1g + 2B1g + 5Eg", "infrared": "4A2u + 4Eu"}}, "ground_state": {"method": "r²SCAN", "program": "our DFT code", "energy_above_hull_meV_per_atom": 0, "magnetic_order_without_4f_moments": "none"}, "notes_on_the_results": {"notes": ["In r²SCAN the crystal has no gap, so any laser would be in resonance.", "A separate calculation of its harmonic spectrum, by frozen waves, found no imaginary mode at its own wavevectors."]}, "run_times": {"this_property": ["Our DFT code, r²SCAN DFPT Γ-point phonons with their ground state (10 atoms, 486 k-points): 8.4 min on 16 vCPUs (Intel Xeon)."]}}